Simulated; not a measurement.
{"formula": "Zr3NiSi2", "space_group": "Pnma", "property": "Bader charges", "method": {"name": "r²SCAN, with Bader's analysis of the density", "program": "our DFT code", "known_error": "In our tests on over 100 crystals, our DFT code's and VASP's mean charges of an element differed by 0.01 e in the median, and by about 0.3 e at most, in perchlorates, where our DFT code's match a calculation with all the electrons."}, "notes": ["Sites are numbered by element in the order of the structure's list, and are given only where an element's atoms differ by 0.05 e or more.", "A Bader charge is not an oxidation state: in a salt it's usually smaller, and in an alloy it also counts how the atoms share the space.", "Our own script averages the atoms' charges, and gives any maximum of the density on a bond between two like atoms of a non-metal or metalloid to those atoms.", "Electrons between the atoms, as in an electride, count as an atom's unless the density has a maximum there."], "values": {"mean_charges_e": {"Zr": 1.4, "Ni": -1.2, "Si": -1.5}, "charges_of_unlike_sites_e": {"Zr1": 1.39, "Zr2": 1.37, "Zr3": 1.45, "Si1": -1.67, "Si2": -1.34}, "mean_basin_volumes_Å3": {"Zr": 15.5, "Ni": 16.1, "Si": 22.0}}, "structure": {"cell": {"a": 10.643, "b": 3.845, "c": 10.409}, "sites": [["Zr", "4c", 0.0479, 0.25, 0.1214], ["Zr", "4c", 0.206, 0.25, 0.8078], ["Zr", "4c", 0.3788, 0.25, 0.067], ["Ni", "4c", 0.137, 0.25, 0.3629], ["Si", "4c", 0.307, 0.25, 0.5054], ["Si", "4c", 0.4746, 0.25, 0.8145]], "relaxed_in": "r²SCAN", "starting_structure": "a calculated one from the Alexandria database"}, "ground_state": {"method": "r²SCAN", "program": "our DFT code", "energy_above_hull_meV_per_atom": 38, "magnetic_order": "none"}, "run_times": {"this_property": ["Our DFT code, r²SCAN single point with Bader charges (24 atoms, 224 k-points): 41 s on 16 vCPUs (AMD EPYC)."]}}